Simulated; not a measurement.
{"formula": "Ba4Sc3O10", "space_group": "I4/mmm", "property": "surface energy and work function", "of": {"face": "(1 0 3)", "terminations": ["O, with O at 0.50 Å, ScO at 0.82 Å and Ba at 1.30 Å beneath it as cut", "O, with ScO at 0.82 Å and Ba at 1.30 Å beneath it as cut"]}, "method": {"name": "r²SCAN on a slab", "program": "dft", "known_error": "In our r²SCAN tests on four faces of Fe and Ni, work functions were 0.25 to 1.0 eV too low, and Fe's mean surface energy matched measurement; other magnets' are untested."}, "notes": ["The slab was started in the crystal's magnetic order, and no other was tried at the face.", "The surface stress is rough: in our test on one face of a metal, it went from 0.8 to 1.9 N/m with the mesh and the thickness.", "The moments are sizes, for each element's outermost atoms, however deep those lie. Each is within a sphere whose radius is about 0.4 of its atom's shortest bond, so a change in that bond at the face changes the value by that alone.", "The cut isn't flat, but goes round some atoms.", "The cut breaks 26.5 Ba–O (2.66 to 2.97 Å) and 4.4 Sc–O (2.09 Å) bonds per nm², for the two new faces together.", "The slab's two sides differ, so its energy and stress are their means, and any pair of numbers is in the order of the terminations.", "The slab is bare and stoichiometric. A learned potential (PET-OMat) chose its cut and starting positions, from which r²SCAN relaxed it, with its middle held. A reconstruction may have been missed, and no other thickness was tried.", "The remaining notes are on the crystal's structure and ground state.", "r²SCAN can give a metal moments that are too large, or that the real one lacks, and can choose the wrong order."], "caution": "The crystal's structure or ground state is in some doubt; see the notes after the results.", "values": {"mean_surface_energy_J_per_m2": 0.93, "work_function_eV": [5.13, 4.49], "mean_tensile_surface_stress_averaged_over_directions_N_per_m": 0.3, "outer_atoms_move_out_from_slab_middle_A": [{"O": -0.58}, {"O": -0.57}], "moment_within_spheres_of_topmost_atoms_μB": [{"O": 0.76}, {"O": 0.76}], "their_moment_within_spheres_in_the_crystal_μB": [{"O": 0.31}, {"O": 0.31}]}, "structure": {"cell": {"a": 4.181, "c": 29.993}, "sites": [["Ba", "4e", 0, 0, 0.2984], ["Ba", "4e", 0, 0, 0.4311], ["Sc", "2a", 0, 0, 0], ["Sc", "4e", 0, 0, 0.1392], ["O", "4c", 0, 0.5, 0], ["O", "4e", 0, 0, 0.0698], ["O", "4e", 0, 0, 0.2098], ["O", "8g", 0, 0.5, 0.1392]], "relaxed_in": "r²SCAN", "starting_structure": "a calculated one from the Alexandria database", "slab": {"atoms": 51, "thickness_A": 11.6, "surface_cell": {"a": 4.18, "b": 16.39, "gamma": 97.3}}}, "ground_state": {"method": "r²SCAN", "program": "dft", "energy_above_hull_meV_per_atom": 91, "magnetic_order": "ferromagnetic", "kind_of_order_is_decided_in_this_method": false}, "notes_on_the_results": {"notes": ["Another cut of this face gives 0.93 J/m², as the mean of its two sides.", "The remaining notes are on the crystal's structure and ground state.", "The magnetic order is undecided, since the lowest states are too close to rank with confidence.", "The crystal's carriers and moments are those of holes in its anions' p bands. A functional without exact exchange spreads such holes too far, and so can a hybrid on the same symmetric structure. A real crystal would probably trap them, on single anions or in bonds between two, and not be a magnetic metal."]}, "run_times": {"this_property": ["The learned potential PET-OMat, first guess at the structure, which DFT may not use (17 atoms): 12 s on 4 vCPUs (AMD EPYC).", "The learned potential PET-OMat, screening and relaxations of candidate slabs, 4 runs: from 48 s (at most 96 atoms, 1 face) to 3.8 min (at most 178 atoms, 3 faces) on 16 vCPUs (AMD EPYC), summing to 8.0 min.", "r²SCAN relaxation in a fixed cell (17 atoms, 81 k-points, spin-polarised, cell with vacuum, 4 steps): 12 s on 16 vCPUs (AMD EPYC).", "r²SCAN single point, 6 runs (spin-polarised): from 23 s (17 atoms, 169 k-points, cell with vacuum) to 9.5 min (51 atoms, 52 k-points, cell with vacuum) on 16 vCPUs (AMD EPYC), summing to 26 min.", "r²SCAN single point, 2 runs (17 atoms, spin-polarised): 84 s (845 k-points) and 2.5 min (832 k-points) on 16 vCPUs.", "r²SCAN relaxation in a fixed cell, 4 runs (51 atoms, 27 k-points, spin-polarised, cell with vacuum): from 4.5 min (6 steps) to 7.3 min (8 steps) on 16 vCPUs (AMD EPYC), summing to 24 min.", "Together these used 17 vCPU-hours.", "These runs were for 5 cuts of its faces together."]}}